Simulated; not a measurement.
{"formula": "Cr7C3", "space_group": "Pnma", "property": "relaxed structure and ground state", "method": {"name": "vdW-DF-cx", "program": "VASP 6.6.1", "in_general": "The crystal is relaxed with density functional theory in VASP, a plane-wave PAW code, using vdW-DF-cx, a nonlocal van der Waals functional, with spin. DFT starts from a learned potential's guess (PET-MAD or PET-OMat) where that lies near the starting structure, and from the starting structure too where the guess goes far. A few collinear magnetic orders are tried wherever a moment survives, and the relaxation keeps the starting symmetry unless such an order lowers it. All this is at 0 K, for perfectly ordered crystals, without zero-point energy, spin–orbit coupling or a Hubbard U. VASP gives the energies, forces and stresses, and our own optimiser moves the atoms and the cell, with the stress corrected for the finite cutoff."}, "structure": {"cell": {"a": 4.455, "b": 6.869, "c": 11.967}, "sites": [["Cr", "4c", 0.0552, 0.25, 0.1266], ["Cr", "4c", 0.2338, 0.25, 0.7055], ["Cr", "4c", 0.2532, 0.25, 0.9173], ["Cr", "8d", 0.0599, 0.0655, 0.3122], ["Cr", "8d", 0.2493, 0.0666, 0.5228], ["C", "4c", 0.4655, 0.25, 0.0622], ["C", "8d", 0.0285, 0.0346, 0.8426]], "relaxed_in": "vdW-DF-cx", "starting_structure": "a measured one from the Crystallography Open Database", "before_relaxation": {"space_group": "Pnma", "cell": {"a": 4.526, "b": 7.01, "c": 12.142}, "sites": [["Cr", "4c", 0.057, 0.25, 0.126], ["Cr", "4c", 0.25, 0.25, 0.706], ["Cr", "4c", 0.261, 0.25, 0.916], ["Cr", "8d", 0.056, 0.064, 0.311], ["Cr", "8d", 0.25, 0.065, 0.521], ["C", "4c", 0.459, 0.25, 0.062], ["C", "8d", 0.028, 0.029, 0.842]]}}, "values": {"volume_Å3_per_atom": 9.16, "density_g_per_cm3": 7.26, "formation_energy_eV_per_atom": -0.191, "band_gap_eV": 0.0, "magnetic_order": "none"}, "measured": ["Measured at an unlisted temperature: a = 4.526 Å, b = 7.010 Å and c = 12.142 Å (Annales de Chimie (Paris) 5, 461, 1970; COD 1009019). The relaxed volume is 4.9% smaller. In the measured cell, the relaxed fractional coordinates put every atom within 0.08 Å of its measured place."], "notes_on_the_results": {"notes": ["Relaxed Cr₇C₃: space group Pnma, 40 atoms in the primitive cell, 9.16 Å³ per atom, 7.26 g/cm³", "Neighbours: Cr1 and Cr4 have 3 C at 1.98 to 2.02 Å and 11 Cr at 2.53 to 2.68 Å. Cr2 and Cr5 have 4 C (2 at 2.05 to 2.06 and 2 at 2.39 to 2.47 Å, the nearest two 92 to 146° apart) and 11 Cr at 2.46 to 2.74 Å. Cr3 has 3 C (1 at 1.97 and 2 at 2.00 Å) and 12 Cr at 2.52 to 2.74 Å. C1 and C2 have 8 Cr (6 at 1.97 to 2.06 and 2 at 2.39 to 2.47 Å).", "Formation energy: −0.191 eV per atom, from antiferromagnetic bcc Cr (space group Im-3m) and graphite (space group P6_3/mmc).", "Magnetism: no moments. No lower state came from starting with parallel or opposed spins.", "Band gap (vdW-DF-cx): none, so it is a metal. The density of states at the Fermi level, averaged over about 0.1 eV, is 0.82 per eV per atom."]}, "run_times": {"this_calculation": ["The learned potential PET-OMat, first guess at the structure, which DFT may not use (40 atoms): 16 s on 4 vCPUs (AMD EPYC).", "VASP, vdW-DF-cx single point, 17 runs: from 9.6 min (40 atoms, 72 k-points, light settings) to 94 min (80 atoms, 36 k-points, spin-polarised, light settings) on 32 vCPUs, summing to 6.5 h.", "The learned potential PET-OMat, finite-difference Hessian to precondition DFT's relaxation (40 atoms): 13 s on 4 vCPUs (Intel Xeon).", "VASP, vdW-DF-cx relaxation (40 atoms, 60 k-points, 4 steps): 34 min on 32 vCPUs (Intel Xeon).", "VASP, vdW-DF-cx single point with band energies (40 atoms, 120 k-points, bands at 90 k-points): 50 min on 32 vCPUs (Intel Xeon).", "Together these used 251 vCPU-hours."]}}